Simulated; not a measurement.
{"step": "Al(C2H5)2Cl* → Al(C2H5)Cl* + C2H5*", "face": "Ni₂Al₃(10-11)", "about": "Part of a network of reactions for the thermal atomic layer deposition of Ni2Al3 on itself. The slab was cut from the crystal at rev-vdW-DF2's lattice (a = 4.023, c = 4.895 Å), and is 8.5 Å thick, with its lowest 56% of atoms held and Al outermost. In rev-vdW-DF2 it had the lowest surface energy of 27 endings of 9 low-index faces that aren't polar, each in its smallest cell, at chemical potentials midway between those of the film's equilibria with its two neighbouring solids. In rev-vdW-DF2's tests of this slab with Cl, CO and an adatom, a finer k-mesh than the energies' moved an energy of adsorption by up to 0.01 eV (0.9%), a wider cell (where the site was the same) by 0.01 eV (0.9%), and more held layers by 0.04 eV (2.9%), where the percentages are of those energies' mean size.", "method": "Plane-wave PAW DFT in our DFT code. rev-vdW-DF2 made the structures and vibrations, from starts that learned potentials proposed, and r²SCAN+rVV10, optB88-vdW and RPBE are single points on those structures. optB88-vdW is close kin to rev-vdW-DF2, so their agreement shows little, and RPBE has no dispersion, so it binds large fragments too weakly. A star marks what is adsorbed. Each fragment is alone in its cell on a clean face, where a film that grows is crowded and rough. Energies are electronic, with no zero-point energy unless they say so. The slab is Al60Ni30, with its lowest 50 atoms held, in a cell of 1.21 nm² by 27.5 Å, with a dipole correction. Its k-mesh is 2×2 shifted for structures and 3×3 for energies, which are extrapolated from a Gaussian smearing of 0.2 eV. Each energy had a search for lower electronic states. rev-vdW-DF2's also tested for a magnet, and the other methods have spin only where it found one. Wavenumbers are with the slab held still, so by the reduced mass the stretch of a bond to one of its atoms is too low, by up to about half where that atom is much the lighter. Reactants and products are each at their lowest found, and apart, from runs that aren't among those timed here. Free molecules and solids were relaxed in rev-vdW-DF2 too, in cells and meshes of their own, and each method has one cutoff for them and the slab. Atoms count as bonded within 1.22 times the sum of their covalent radii plus 0.1 Å, and hollows of different stacking aren't told apart.", "search": "The learned potential PET-MAD began 18 scans and 40 guesses with the bonds half made, and refined the lowest, which it also tried at 24 other places. Another learned potential climbed from 32 copies of the lowest tops. DFT tried 3 of the lowest paths, and a lower one may exist. Moves between sites and conformers are taken to be faster than the step. One calculator jumped between all these structures, which is the likely cause of any warning on its trajectory's energy.", "known_errors": ["Against 15 barriers of small molecules on Ru, Rh, Ir and NiAl, derived from measurements (three are those of functionals that match molecular beams, one of them RPBE), the mean absolute error was 0.41 eV (46% of the mean size) in rev-vdW-DF2, 0.50 (55%) in r²SCAN+rVV10, 0.35 (39%) in optB88-vdW and 0.16 (18%) in RPBE. On average rev-vdW-DF2 put the 7 from the gas 0.56 eV (77%) too low, the 5 splittings on the surface 0.29 eV (31%) too low and the 3 recombinations 0.28 eV (22%) too high. In rev-vdW-DF2, 29 differences between them of over 0.2 eV (0.87 on average) were 58% off, and 86% had the right sign. So rev-vdW-DF2 missed our pass mark (0.2 eV and 25%, with differences under 50% off and 85% right in sign). RPBE met it. Trends between faces are barely tested. No measured case had a halogen, a precursor or a large ligand, or was on Mo or a silicide.", "In all 26 whole reactions that were checked against tabulated enthalpies (of metal halides, carbonyls and RuO₄), all four methods put the way from the gaseous precursor to the film too far uphill, by a mean 1.6 to 1.9 eV a molecule (47% to 57% of the mean size). Their spread doesn't show this error, and how it's shared among the steps is unknown.", "A random 162 steps were searched again on PET-MAD alone, about three times as hard and from another seed. In rev-vdW-DF2 its top was over 0.1 eV lower (about 14% of a typical barrier) in 24, and that much higher in 11. Only 10 of the lower ones were converged saddles that lead to the products, and those were at most 0.5 eV lower.", "As a test of the program alone, VASP made r²SCAN+rVV10 single points on the same structures for 1099 steps of smaller fragments without spin. Its barriers differed from our DFT code's by a mean 0.004 eV (0.6% of their mean size), and by at most 0.03."], "outcome": "The top is a saddle that was converged on DFT's forces, with a negative curvature along its mode. DFT relaxations from its two sides gave the structures before and after it. Those could stop at 0.05 eV/Å, so either may be a shelf and no true minimum.", "top_above_the_reactants_eV": {"rev-vdW-DF2": 0.19, "r²SCAN+rVV10": 0.16, "optB88-vdW": 0.24, "RPBE": 0.24, "range": "0.08 eV, 39% of their mean size (0.08 eV without RPBE)"}, "top_above_the_free_molecule_eV": {"rev-vdW-DF2": -1.65, "r²SCAN+rVV10": -1.75, "optB88-vdW": -1.71, "RPBE": -0.65, "range": "1.10 eV, 76% of their mean size (0.10 eV without RPBE)", "signs": "agree"}, "reaction_energy_eV": {"rev-vdW-DF2": -0.35, "r²SCAN+rVV10": -0.43, "optB88-vdW": -0.28, "RPBE": -0.41, "range": "0.15 eV, 41% of their mean size (0.15 eV without RPBE)", "signs": "agree"}, "rates": {"about": "By transition-state theory, at kT/h over the highest in free energy of the top and the two sides, with no tunnelling, diffusion or count of equivalent paths. Where two fragments meet, a constant is per site, and is to be multiplied by both coverages. The adsorbate's atoms vibrate harmonically on a rigid slab, with imaginary modes and those under 50 cm⁻¹ raised to that, which understates the entropy of what is loosely bound.", "°C": [200, 300, 400], "forward": {"rev-vdW-DF2_zero_point_change_to_the_top_eV": 0.01, "rev-vdW-DF2_prefactor_over_the_top_at_300_°C_per_s": "6.4e+11", "log10_rate_constant_per_s": {"rev-vdW-DF2": [9.7, 10.1, 10.3], "r²SCAN+rVV10": [10.0, 10.3, 10.6], "optB88-vdW": [9.1, 9.6, 9.9], "RPBE": [9.2, 9.6, 10.0], "range": [0.9, 0.7, 0.7], "range_without_RPBE": [0.9, 0.7, 0.7]}}, "backward": {"rev-vdW-DF2_zero_point_change_to_the_top_eV": 0.01, "rev-vdW-DF2_prefactor_over_the_top_at_300_°C_per_s": "7.9e+11", "log10_rate_constant_per_s": {"rev-vdW-DF2": [6.1, 7.1, 7.8], "r²SCAN+rVV10": [5.6, 6.7, 7.4], "optB88-vdW": [6.2, 7.2, 7.9], "RPBE": [5.0, 6.2, 7.0], "range": [1.2, 1.0, 0.9], "range_without_RPBE": [0.6, 0.5, 0.5]}}, "from_the_gas": {"about": "Of an ideal gas that is trapped at every collision, and then either leaves or takes this step, on 15 sites a nm².", "collisions_per_site_and_s_at_10_Pa": [7400.0, 6700.0, 6200.0], "log10_chance_per_collision": {"rev-vdW-DF2": [0.0, 0.0, 0.0], "r²SCAN+rVV10": [0.0, 0.0, 0.0], "optB88-vdW": [0.0, 0.0, 0.0], "RPBE": [-0.1, -0.4, -1.0], "range": [0.1, 0.4, 1.0], "range_without_RPBE": [0.0, 0.0, 0.0]}}}, "in_rev-vdW-DF2": {"apart": {"Al(C2H5)2Cl*": "Al to 1 Al; Cl to 1 Al", "Al(C2H5)Cl*": "Al to 4 Al; Cl to 1 Al", "C2H5*": "C to 1 Al"}, "along_the_path": {"before": {"eV_against_the_top_on_the_structures_mesh": -0.06, "parting_Al1–C9_Å": 2.19, "bonded": "Al to 2 Al; C to 1 Al; Cl to 1 Al"}, "top": {"eV_against_the_top_on_the_structures_mesh": 0.0, "parting_Al1–C9_Å": 2.62, "bonded": "Al to 1 Al; C to 1 Al; Cl to 1 Al"}, "after": {"eV_against_the_top_on_the_structures_mesh": -0.46, "parting_Al1–C9_Å": 4.62, "bonded": "Al to 4 Al; C to 1 Al; Cl to 1 Al"}}, "at_the_top": {"bonds_to_the_slab_Å": {"Al1–Al(s)": [2.52], "C9–Al(s)": [2.08], "Cl16–Al(s)": [2.4]}, "own_bonds_Å": {"Al1–C2": 1.98, "C2–C5": 1.53, "C9–C12": 1.53, "Al1–Cl16": 2.36}, "bader_charge_e": -1.31, "bader_charges_e": {"Al1": 1.08, "C2": -0.66, "C5": 0.04, "C9": -0.69, "C12": 0.02, "Cl16": -0.89}, "work_function_eV": {"clean": 3.87, "with_it": 3.83}, "largest_move_of_a_slab_atom_Å": 0.46, "wavenumbers_cm-1": "63i 46 56 63 83 87 117 137 155 181 191 219 222 232 270 331 399 522 574 593 851 902 931 933 979 988 1157 1170 1171 1213 1359 1366 1393 1406 1434 1439 1448 1458 2794 2858 2906 2916 2927 2948 2969 2974 2979 2998", "structure_Å": "Al1 0.00 0.00 2.42; C2 -0.46 -0.45 4.29; H3 -1.56 -0.44 4.38; H4 -0.16 -1.51 4.41; C5 0.17 0.40 5.40; H6 -0.13 1.46 5.33; H7 1.27 0.38 5.35; H8 -0.12 0.06 6.40; C9 -0.83 2.49 2.37; H10 -0.02 2.05 3.00; H11 -0.46 3.53 2.34; C12 -2.16 2.44 3.14; H13 -2.62 1.44 3.10; H14 -2.88 3.13 2.69; H15 -2.04 2.72 4.20; Cl16 2.31 0.50 2.47; Al(s) -0.34 -0.53 -0.02; Al(s) -0.94 2.19 0.32; Al(s) 2.39 0.12 0.10"}}, "notes": ["No barrier was sought between the gas and its adsorbed state."], "run_times": ["a search for a fragment's poses with the learned potential PET-MAD (106 atoms): 940 s on 16 vCPUs (AMD EPYC).", "a search for a step's saddles with the learned potential PET-MAD (106 atoms): 1,081 s on 16 vCPUs (AMD EPYC).", "rev-vdW-DF2 search for a saddle and its ends in our DFT code, with the learned potential PET-MAD choosing the steps, 2 runs (106 atoms): 359 to 1,382 s each on 16 vCPUs (Intel Xeon).", "rev-vdW-DF2 relaxation of a slab in our DFT code (90 atoms): 31 s on 16 vCPUs (AMD EPYC).", "rev-vdW-DF2 single point on a slab in our DFT code, with a search for lower electronic states, 3 runs (90 to 106 atoms): 22 to 685 s each on 16 vCPUs (AMD EPYC, Intel Xeon).", "r²SCAN+rVV10 single point on a slab in our DFT code, with a search for lower electronic states, 2 runs (90 to 106 atoms): 209 to 520 s each on 16 vCPUs (Intel Xeon).", "optB88-vdW single point on a slab in our DFT code, with a search for lower electronic states, 2 runs (90 to 106 atoms): 69 to 123 s each on 16 vCPUs (Intel Xeon).", "RPBE single point on a slab in our DFT code, with a search for lower electronic states, 2 runs (90 to 106 atoms): 45 to 205 s each on 16 vCPUs (AMD EPYC, Intel Xeon).", "searches for saddles and their ends with a learned potential, and not DFT (106 atoms): 29 s on one shared H100.", "rev-vdW-DF2 force constants of an adsorbate by finite differences in our DFT code, 3 runs (106 atoms): 782 to 1,780 s each on 16 vCPUs (Intel Xeon)."]}